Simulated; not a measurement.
{"formula": "BaYON", "space_group": "Pca2_1", "property": "elastic stiffness", "method": {"name": "r²SCAN, from the stresses under strains of about 1% with the atoms relaxed, at 0 K", "program": "dft", "known_error": "In our tests of r²SCAN on semiconductors and insulators without moments, the bulk modulus was typically 6% from the measured one (167 crystals), and the shear modulus 4%, mostly too high (57)."}, "notes": ["The constants are the independent ones, in Voigt's notation, with x along a and y in the plane of a and b.", "The first three moduli are a polycrystal's, as Hill's means of Reuss's and Voigt's bounds, and they give the sound speeds and the Debye temperature. The hydrostatic bulk modulus is a single crystal's, in the limit of zero pressure. The minimum conductivity is Cahill's estimate of what vibrations alone would carry in the same solid fully disordered, at high temperature, and isn't the crystal's.", "An elastically stable crystal can still have unstable vibrations.", "The remaining notes are on the crystal's structure and ground state.", "The gap in r²SCAN is typically 20 to 30% too narrow, by our tests."], "caution": "Some of these results are doubtful; see the notes after them.", "structure": {"cell": {"a": 7.164, "b": 8.492, "c": 5.519}, "sites": [["Ba", "4a", 0.0803, 0.1399, 0], ["Y", "4a", 0.0901, 0.6084, 0.0159], ["O", "4a", 0.0495, 0.1566, 0.4837], ["N", "4a", 0.0997, 0.5979, 0.4283]], "relaxed_in": "r²SCAN", "starting_structure": "a calculated one from the Open Quantum Materials Database"}, "values": {"bulk_modulus_GPa": 72.1, "shear_modulus_GPa": 19.6, "young_modulus_GPa": 53.9, "poisson_ratio": 0.38, "elastically_stable": true, "elastic_constants_GPa": {"C11": 114, "C12": 85.9, "C13": 68.3, "C22": 108, "C23": 63.5, "C33": 64.5, "C44": 38.4, "C55": 46.2, "C66": 12.4}, "density_g_per_cm3": 5.07, "hydrostatic_bulk_modulus_GPa": 63.9, "bulk_modulus_bounds_GPa": [63.9, 80.2], "shear_modulus_bounds_GPa": [15.2, 24.0], "universal_anisotropy_index": 3.2, "bulk_over_shear_modulus": 3.68, "young_moduli_along_x_y_z_GPa": [34.0, 37.3, 20.2], "linear_compressibilities_along_x_y_z_per_TPa": [-1.92, 1.12, 16.4], "longitudinal_sound_speed_km_per_s": 4.4, "transverse_sound_speed_km_per_s": 1.97, "mean_sound_speed_km_per_s": 2.22, "debye_temperature_K": 239, "minimum_lattice_thermal_conductivity_W_per_m_K": 0.61}, "ground_state": {"method": "r²SCAN", "program": "dft", "energy_above_hull_meV_per_atom": 137, "magnetic_order": "none"}, "notes_on_the_results": {"notes": ["The crystal is so anisotropic that its polycrystal's shear modulus, and what follows from that, is only a rough guide."]}, "run_times": {"this_property": ["r²SCAN relaxation in a fixed cell for the elastic constants, 7 runs (16 atoms, 60 k-points): from 11 s (5 steps) to 61 s (4 steps) on 16 vCPUs, summing to 3.8 min."]}}